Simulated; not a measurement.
{"formula": "Pt5Bi2", "space_group": "C2/c", "property": "relaxed structure and formation energy", "method": {"name": "r²SCAN", "program": "dft", "known_error": "On compounds other than oxides and halides in our tests, it missed measured formation enthalpies by 0.06 eV per atom and volumes by 1.6% on average. Its competing phases and elements may have used any of our builds. Put on one zero, their energies agreed within 0.13 meV per atom in nine of ten, but about one magnetic run in fifty ended in another state."}, "notes": ["A learned potential took the relaxation's first steps, and DFT finished it. No distortion of lower symmetry was looked for, except any that an order of spins or orbitals brings, so the crystal may be unstable against one.", "The values with spin–orbit coupling rest on a further run, with no atom moved. All the others leave it out. In our tests on four compounds of Pb, formation energies lay 0.12 eV per atom below measured enthalpies on average without the coupling, and 0.03 below with it.", "The hull is built from a list of measured and predicted phases of these elements, in the same method. Most of those were relaxed by a learned potential and then loosely by DFT, which in a few left the potential's cell as it was.", "In our tests the cohesive energies of 22 transition metals missed by 0.4 eV per atom on average, and a compound carries its elements' errors in proportion.", "Without spin–orbit coupling, which lowers free atoms of Tl, Pb, Bi and Po, the cohesive energy is too high.", "The states at the Fermi level are averaged over about 0.1 eV.", "A label such as Pt1 counts that element's sites, in the structure's order.", "The formation energy is relative to fcc Pt and rhombohedral Bi."], "structure": {"cell": {"a": 11.814, "b": 6.51, "c": 7.351, "beta": 102.05}, "sites": [["Pt", "4e", 0, 0.1167, 0.25], ["Pt", "8f", 0.1076, 0.2002, 0.6071], ["Pt", "8f", 0.1289, 0.2021, 0.9789], ["Bi", "8f", 0.1673, 0.4291, 0.3136]], "relaxed_in": "r²SCAN", "before_relaxation": {"source": "a guess, made by putting other elements into another crystal's structure, and relaxing or resizing it with learned potentials", "space_group": "C2/c", "cell": {"a": 11.83, "b": 6.481, "c": 7.375, "beta": 101.59}, "sites": [["Pt", "4e", 0, 0.1149, 0.25], ["Pt", "8f", 0.1077, 0.2043, 0.606], ["Pt", "8f", 0.1298, 0.1987, 0.9778], ["Bi", "8f", 0.1681, 0.4285, 0.3107]]}}, "values": {"formation_energy_eV_per_atom": -0.099, "energy_above_hull_meV_per_atom": 59, "cohesive_energy_eV_per_atom": 4.81, "band_gap_eV": 0.0, "states_at_fermi_level_per_eV_per_atom": 0.55, "unenhanced_sommerfeld_coefficient_mJ_per_K2_per_mol_of_atoms": 1.28, "density_g_per_cm3": 16.74, "volume_Å3_per_atom": 19.75, "magnetic_order": "none", "formation_energy_with_spin_orbit_eV_per_atom": -0.009, "band_gap_with_spin_orbit_eV": 0.0, "states_at_fermi_level_with_spin_orbit_per_eV_per_atom": 0.52, "dimensions_of_bonding": 3, "is_polar": false, "nearest_neighbours_Å": {"Pt–Pt": 2.69, "Pt–Bi": 2.73}, "neighbours": {"Pt1": "8 Pt at 2.72 to 2.90 Å and 2 Bi at 2.81 Å", "Pt2": "5 Pt at 2.69 to 2.81 Å and 3 Bi (1 at 2.73, 1 at 2.83 and 1 at 2.86 Å)", "Pt3": "6 Pt at 2.69 to 2.90 Å and 3 Bi (1 at 2.77, 1 at 2.82 and 1 at 3.12 Å)", "Bi": "7 Pt at 2.73 to 3.12 Å"}, "shortest_distances_of_other_pairs_Å": {"Bi–Bi": 3.79}, "lowest_mixture_of_other_formulas": [{"formula": "PtBi", "space_group": "P6_3/mmc", "share_of_atoms": 0.571, "formation_energy_eV_per_atom": -0.277, "structure_is_from": "the Materials Project"}, {"formula": "Pt", "share_of_atoms": 0.429}], "energy_above_that_mixture_meV_per_atom": 59}, "notes_on_the_results": {"notes": ["Learned potentials relaxed some other structures of this formula and put them higher, and DFT didn't calculate them. The nearest is in space group C2/m, and is estimated to lie about 80 meV per atom higher.", "The relaxed crystal is itself among the listed phases, one built by analogy with a form of Pt₅P₂.", "No lower state came from starting with parallel spins."]}, "run_times": {"relaxation_and_ground_state": ["The learned potential PET-MAD, first guess at the structure, which DFT may not use (14 atoms): 15 s on 4 vCPUs (Intel Xeon).", "r²SCAN single point, 2 runs (14 atoms): 38 s (120 k-points, light settings) and 49 s (36 k-points, spin-polarised) on 4 vCPUs (Intel Xeon).", "r²SCAN single point, 3 runs (14 atoms): from 17 s (120 k-points, spin-polarised, light settings) to 31 s (360 k-points) on 16 vCPUs (Intel Xeon), summing to 69 s.", "r²SCAN relaxation (14 atoms, 180 k-points, 5 steps): 30 s on 16 vCPUs (Intel Xeon).", "r²SCAN single point with band energies (14 atoms, 180 k-points, bands at 242 k-points): 32 s on 16 vCPUs (Intel Xeon).", "r²SCAN single point with density of states (14 atoms, 75 k-points, 600-point k-mesh for the density of states): 15 s on 16 vCPUs (AMD EPYC).", "r²SCAN+SOC single point with density of states (14 atoms, 75 k-points, 600-point k-mesh for the density of states): 2.0 min on 16 vCPUs (Intel Xeon).", "Together these used 77 vCPU-minutes."]}}